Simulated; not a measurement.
{"material": "amorphous Hf₀.₉Al₀.₁O₁.₆₇N₀.₁₉ on GaN", "family": "amorphous insulators on GaN and silicon carbide", "design": {"channel": "GaN", "host": "Hf", "guest": "Al", "share": 0.1, "nitrogen": 0.1}, "what": "one periodic stack of amorphous Hf₀.₉Al₀.₁O₁.₆₇N₀.₁₉ and GaN(0001), with two interfaces", "formula": "Al4Ga120Hf34H18N128O71", "method": "Quenched from the melt with the learned potential PET-MAD, and partly relaxed in r²SCAN with the channel's inner planes held. The barriers use this stack's line-up, HSE06 edges for the channel, and dielectric-dependent PBE0 edges for the vibrating glass. The channel is two mirrored halves, whose backs are capped with hydrogen and face each other across a gap.", "check_against_measurements": {"summary": "Barriers for holes were compared with 18 photoemission values from three groups, mostly of simple oxides on GaN. A change of insulator within one group's values was 0.63 eV off, against 1.03 eV for predicting no change, but among the metal oxides alone it was hardly better than predicting no change. Barriers for electrons failed the same check (1.6 eV off, no better than no change), and oxynitrides, the interface's own dipole and the other properties are unchecked.", "properties": {"barrier for holes": {"bar": "missed, with an error in a change of 0.63 eV, where 0.5 was allowed and predicting no change gives 1.03", "least_change_taken_as_resolved": "0.65 eV"}}, "failed": {"barrier for electrons": "an error in a change of 1.63 eV, against a bar of 0.50 and 1.60 for predicting no change"}}, "known_limit": "Against 12 measured cases on GaN and SiC, ten of this method's conduction edges were within about 0.8 eV, as often high as low. MgO's was about 3 eV too low, and that of an oxide of Al and Ti 1.5 eV too high. So a change in the barrier for electrons between insulators was no better than predicting none.", "caveats": ["By our own rule, a cell is partly crystallised if its cations' strongest Bragg peak is over half a perfect crystal's. Glassy ones have 0.15 to 0.4 of it, and some lie between.", "The hybrid's gaps of these glasses can miss those of real films by about 2 eV either way. Silica's is 9.9 eV against a measured 8.9 (Afanas'ev and Stesmans, 2000), and MgO's barriers on GaN are 2.3 eV for holes and 0.1 for electrons, against a measured 1.2 and 2.8 (Supardan and colleagues, 2019)."], "against_photoemission": "This very pair wasn't compared. In the check's HfO₂ on GaN, the barrier for holes is 0.31 eV above the median of 2 series of measurements (whose values span 1.3 eV). Nitrogen moves the valence edge, and this design may miss by another amount.", "quench_ps": 13.8, "partly_crystallised": false, "strongest_bragg_peak_of_the_cations": 0.321, "barriers_ev": {"electrons": 1.321, "holes": 1.039}, "r2scan_gap_at_one_k_point_ev": 2.415, "largest_force_left_ev_angstrom": 0.06, "structure_from_learned_potential": {"lattice_angstrom": [[9.567, 5.524, 0.0], [-9.567, 5.524, 0.0], [0.0, 0.0, 44.591]], "sites_fractional": [["Ga", 0.0034, 0.5006, 0.6267], ["Ga", 0.1726, 0.8348, 0.6296], ["Ga", 0.9998, 0.9972, 0.6258], ["Ga", 0.168, 0.3366, 0.63], ["Ga", 0.339, 0.6689, 0.6296], ["Ga", 0.3288, 0.1644, 0.6311], ["Ga", 0.502, 0.5034, 0.6285], ["Ga", 0.6706, 0.8365, 0.6291], ["Ga", 0.5012, 0.0003, 0.6296], ["Ga", 0.6622, 0.3291, 0.6294], ["Ga", 0.8341, 0.6671, 0.6272], ["Ga", 0.8366, 0.1657, 0.63], ["N", 0.1713, 0.6685, 0.6144], ["N", 0.3359, 0.003, 0.615], ["N", 0.167, 0.1687, 0.615], ["N", 0.3358, 0.5019, 0.6148], ["N", 0.5044, 0.836, 0.615], ["N", 0.4969, 0.3317, 0.6157], ["N", 0.6681, 0.6693, 0.6144], ["N", 0.8339, 0.9986, 0.6135], ["N", 0.6685, 0.1669, 0.6157], ["N", 0.8308, 0.4962, 0.6149], ["N", 0.0042, 0.8303, 0.6143], ["N", 0.001, 0.333, 0.6146], ["Ga", 0.1679, 0.6675, 0.5709], ["Ga", 0.3338, 0.0007, 0.5713], ["Ga", 0.1677, 0.1679, 0.5711], ["Ga", 0.3333, 0.5003, 0.5712], ["Ga", 0.5005, 0.8337, 0.5712], ["Ga", 0.4993, 0.3327, 0.5714], ["Ga", 0.6665, 0.6673, 0.5707], ["Ga", 0.8327, 0.9998, 0.5704], ["Ga", 0.6671, 0.1666, 0.5715], ["Ga", 0.8326, 0.4989, 0.5709], ["Ga", 0.0011, 0.8327, 0.5705], ["Ga", 0.0001, 0.3325, 0.571], ["N", 0.0, 0.5, 0.5566], ["N", 0.1667, 0.8333, 0.5566], ["N", 0.0, 0.0, 0.5566], ["N", 0.1667, 0.3333, 0.5566], ["N", 0.3333, 0.6667, 0.5566], ["N", 0.3333, 0.1667, 0.5566], ["N", 0.5, 0.5, 0.5566], ["N", 0.6667, 0.8333, 0.5566], ["N", 0.5, 0.0, 0.5566], ["N", 0.6667, 0.3333, 0.5566], ["N", 0.8333, 0.6667, 0.5566], ["N", 0.8333, 0.1667, 0.5566], ["Ga", 0.0, 0.5, 0.5127], ["Ga", 0.1667, 0.8333, 0.5127], ["Ga", 0.0, 0.0, 0.5127], ["Ga", 0.1667, 0.3333, 0.5127], ["Ga", 0.3333, 0.6667, 0.5127], ["Ga", 0.3333, 0.1667, 0.5127], ["Ga", 0.5, 0.5, 0.5127], ["Ga", 0.6667, 0.8333, 0.5127], ["Ga", 0.5, 0.0, 0.5127], ["Ga", 0.6667, 0.3333, 0.5127], ["Ga", 0.8333, 0.6667, 0.5127], ["Ga", 0.8333, 0.1667, 0.5127], ["N", 0.1667, 0.6667, 0.4984], ["N", 0.3333, 1.0, 0.4984], ["N", 0.1667, 0.1667, 0.4984], ["N", 0.3333, 0.5, 0.4984], ["N", 0.5, 0.8333, 0.4984], ["N", 0.5, 0.3333, 0.4984], ["N", 0.6667, 0.6667, 0.4984], ["N", 0.8333, 1.0, 0.4984], ["N", 0.6667, 0.1667, 0.4984], ["N", 0.8333, 0.5, 0.4984], ["N", 0.0, 0.8333, 0.4984], ["N", 1.0, 0.3333, 0.4984], ["Ga", 0.1667, 0.6667, 0.4545], ["Ga", 0.3333, 1.0, 0.4545], ["Ga", 0.1667, 0.1667, 0.4545], ["Ga", 0.3333, 0.5, 0.4545], ["Ga", 0.5, 0.8333, 0.4545], ["Ga", 0.5, 0.3333, 0.4545], ["Ga", 0.6667, 0.6667, 0.4545], ["Ga", 0.8333, 1.0, 0.4545], ["Ga", 0.6667, 0.1667, 0.4545], ["Ga", 0.8333, 0.5, 0.4545], ["Ga", 0.0, 0.8333, 0.4545], ["Ga", 1.0, 0.3333, 0.4545], ["N", 0.0, 0.5, 0.4401], ["N", 0.1667, 0.8333, 0.4401], ["N", 0.0, 0.0, 0.4401], ["N", 0.1667, 0.3333, 0.4401], ["N", 0.3333, 0.6667, 0.4401], ["N", 0.3333, 0.1667, 0.4401], ["N", 0.5, 0.5, 0.4401], ["N", 0.6667, 0.8333, 0.4401], ["N", 0.5, 0.0, 0.4401], ["N", 0.6667, 0.3333, 0.4401], ["N", 0.8333, 0.6667, 0.4401], ["N", 0.8333, 0.1667, 0.4401], ["Ga", 0.0, 0.5, 0.3962], ["Ga", 0.1667, 0.8333, 0.3962], ["Ga", 0.0, 0.0, 0.3962], ["Ga", 0.1667, 0.3333, 0.3962], ["Ga", 0.3333, 0.6667, 0.3962], ["Ga", 0.3333, 0.1667, 0.3962], ["Ga", 0.5, 0.5, 0.3962], ["Ga", 0.6667, 0.8333, 0.3962], ["Ga", 0.5, 0.0, 0.3962], ["Ga", 0.6667, 0.3333, 0.3962], ["Ga", 0.8333, 0.6667, 0.3962], ["Ga", 0.8333, 0.1667, 0.3962], ["N", 0.1667, 0.6667, 0.3819], ["N", 0.3333, 1.0, 0.3819], ["N", 0.1667, 0.1667, 0.3819], ["N", 0.3333, 0.5, 0.3819], ["N", 0.5, 0.8333, 0.3819], ["N", 0.5, 0.3333, 0.3819], ["N", 0.6667, 0.6667, 0.3819], ["N", 0.8333, 1.0, 0.3819], ["N", 0.6667, 0.1667, 0.3819], ["N", 0.8333, 0.5, 0.3819], ["N", 0.0, 0.8333, 0.3819], ["N", 1.0, 0.3333, 0.3819], ["H", 0.3333, 1.0, 0.359], ["H", 0.1667, 0.1667, 0.359], ["H", 0.3333, 0.5, 0.359], ["H", 0.5, 0.8333, 0.359], ["H", 0.6667, 0.6667, 0.359], ["H", 0.6667, 0.1667, 0.359], ["H", 0.8333, 0.5, 0.359], ["H", 0.0, 0.8333, 0.359], ["H", 1.0, 0.3333, 0.359], ["Ga", 0.9966, 0.4999, 0.0013], ["Ga", 0.1711, 0.8337, 0.9995], ["Ga", 0.9971, 0.9983, 0.9998], ["Ga", 0.1643, 0.3357, 0.0016], ["Ga", 0.3345, 0.6678, 0.9991], ["Ga", 0.3303, 0.1665, 0.0001], ["Ga", 0.497, 0.5, 0.0008], ["Ga", 0.6674, 0.831, 0.0022], ["Ga", 0.5046, 0.9997, 0.9998], ["Ga", 0.6647, 0.3353, 0.0006], ["Ga", 0.832, 0.6658, 0.9982], ["Ga", 0.8342, 0.1689, 0.0011], ["N", 0.1653, 0.6664, 0.0142], ["N", 0.3371, 0.0024, 0.0135], ["N", 0.164, 0.1672, 0.0143], ["N", 0.3326, 0.5015, 0.0148], ["N", 0.4996, 0.8323, 0.015], ["N", 0.4965, 0.332, 0.0142], ["N", 0.6656, 0.6628, 0.0147], ["N", 0.835, 0.0026, 0.015], ["N", 0.6662, 0.1686, 0.0143], ["N", 0.8317, 0.5008, 0.0147], ["N", 0.0008, 0.8314, 0.0132], ["N", 0.9988, 0.3346, 0.0152], ["Ga", 0.1668, 0.6669, 0.058], ["Ga", 0.3341, 0.0004, 0.0578], ["Ga", 0.1661, 0.1665, 0.0582], ["Ga", 0.3337, 0.5008, 0.0584], ["Ga", 0.4997, 0.833, 0.0584], ["Ga", 0.4995, 0.333, 0.0582], ["Ga", 0.667, 0.6659, 0.0583], ["Ga", 0.8342, 0.0006, 0.0585], ["Ga", 0.6664, 0.1667, 0.0582], ["Ga", 0.8332, 0.5006, 0.0582], ["Ga", 0.9999, 0.8324, 0.0575], ["Ga", 0.9998, 0.3335, 0.0587], ["N", 0.0, 0.5, 0.0726], ["N", 0.1667, 0.8333, 0.0726], ["N", 0.0, 0.0, 0.0726], ["N", 0.1667, 0.3333, 0.0726], ["N", 0.3333, 0.6667, 0.0726], ["N", 0.3333, 0.1667, 0.0726], ["N", 0.5, 0.5, 0.0726], ["N", 0.6667, 0.8333, 0.0726], ["N", 0.5, 0.0, 0.0726], ["N", 0.6667, 0.3333, 0.0726], ["N", 0.8333, 0.6667, 0.0726], ["N", 0.8333, 0.1667, 0.0726], ["Ga", 0.0, 0.5, 0.1165], ["Ga", 0.1667, 0.8333, 0.1165], ["Ga", 0.0, 0.0, 0.1165], ["Ga", 0.1667, 0.3333, 0.1165], ["Ga", 0.3333, 0.6667, 0.1165], ["Ga", 0.3333, 0.1667, 0.1165], ["Ga", 0.5, 0.5, 0.1165], ["Ga", 0.6667, 0.8333, 0.1165], ["Ga", 0.5, 0.0, 0.1165], ["Ga", 0.6667, 0.3333, 0.1165], ["Ga", 0.8333, 0.6667, 0.1165], ["Ga", 0.8333, 0.1667, 0.1165], ["N", 0.1667, 0.6667, 0.1308], ["N", 0.3333, 1.0, 0.1308], ["N", 0.1667, 0.1667, 0.1308], ["N", 0.3333, 0.5, 0.1308], ["N", 0.5, 0.8333, 0.1308], ["N", 0.5, 0.3333, 0.1308], ["N", 0.6667, 0.6667, 0.1308], ["N", 0.8333, 1.0, 0.1308], ["N", 0.6667, 0.1667, 0.1308], ["N", 0.8333, 0.5, 0.1308], ["N", 0.0, 0.8333, 0.1308], ["N", 1.0, 0.3333, 0.1308], ["Ga", 0.1667, 0.6667, 0.1747], ["Ga", 0.3333, 1.0, 0.1747], ["Ga", 0.1667, 0.1667, 0.1747], ["Ga", 0.3333, 0.5, 0.1747], ["Ga", 0.5, 0.8333, 0.1747], ["Ga", 0.5, 0.3333, 0.1747], ["Ga", 0.6667, 0.6667, 0.1747], ["Ga", 0.8333, 1.0, 0.1747], ["Ga", 0.6667, 0.1667, 0.1747], ["Ga", 0.8333, 0.5, 0.1747], ["Ga", 0.0, 0.8333, 0.1747], ["Ga", 1.0, 0.3333, 0.1747], ["N", 0.0, 0.5, 0.1891], ["N", 0.1667, 0.8333, 0.1891], ["N", 0.0, 0.0, 0.1891], ["N", 0.1667, 0.3333, 0.1891], ["N", 0.3333, 0.6667, 0.1891], ["N", 0.3333, 0.1667, 0.1891], ["N", 0.5, 0.5, 0.1891], ["N", 0.6667, 0.8333, 0.1891], ["N", 0.5, 0.0, 0.1891], ["N", 0.6667, 0.3333, 0.1891], ["N", 0.8333, 0.6667, 0.1891], ["N", 0.8333, 0.1667, 0.1891], ["Ga", 0.0, 0.5, 0.233], ["Ga", 0.1667, 0.8333, 0.233], ["Ga", 0.0, 0.0, 0.233], ["Ga", 0.1667, 0.3333, 0.233], ["Ga", 0.3333, 0.6667, 0.233], ["Ga", 0.3333, 0.1667, 0.233], ["Ga", 0.5, 0.5, 0.233], ["Ga", 0.6667, 0.8333, 0.233], ["Ga", 0.5, 0.0, 0.233], ["Ga", 0.6667, 0.3333, 0.233], ["Ga", 0.8333, 0.6667, 0.233], ["Ga", 0.8333, 0.1667, 0.233], ["N", 0.1667, 0.6667, 0.2473], ["N", 0.3333, 1.0, 0.2473], ["N", 0.1667, 0.1667, 0.2473], ["N", 0.3333, 0.5, 0.2473], ["N", 0.5, 0.8333, 0.2473], ["N", 0.5, 0.3333, 0.2473], ["N", 0.6667, 0.6667, 0.2473], ["N", 0.8333, 1.0, 0.2473], ["N", 0.6667, 0.1667, 0.2473], ["N", 0.8333, 0.5, 0.2473], ["N", 0.0, 0.8333, 0.2473], ["N", 1.0, 0.3333, 0.2473], ["H", 0.3333, 1.0, 0.2702], ["H", 0.1667, 0.1667, 0.2702], ["H", 0.3333, 0.5, 0.2702], ["H", 0.5, 0.8333, 0.2702], ["H", 0.6667, 0.6667, 0.2702], ["H", 0.6667, 0.1667, 0.2702], ["H", 0.8333, 0.5, 0.2702], ["H", 0.0, 0.8333, 0.2702], ["H", 1.0, 0.3333, 0.2702], ["O", 0.0994, 0.8054, 0.8289], ["O", 0.8375, 0.8357, 0.8557], ["O", 0.0444, 0.1307, 0.7106], ["Hf", 0.3888, 0.6048, 0.7544], ["Al", 0.8755, 0.0207, 0.6879], ["Hf", 0.1849, 0.7991, 0.8697], ["O", 0.1337, 0.5965, 0.8505], ["O", 0.9494, 0.3266, 0.7212], ["Hf", 0.3596, 0.3044, 0.7633], ["O", 0.6079, 0.0752, 0.8006], ["O", 0.0321, 0.8674, 0.8964], ["O", 0.3302, 0.9803, 0.8997], ["Hf", 0.7943, 0.1616, 0.7409], ["Hf", 0.115, 0.4184, 0.8681], ["N", 0.0031, 0.0519, 0.8243], ["O", 0.7111, 0.2521, 0.8519], ["O", 0.6496, 0.3355, 0.6725], ["Hf", 0.023, 0.0324, 0.8692], ["O", 0.4619, 0.3459, 0.9091], ["O", 0.3482, 0.8426, 0.8412], ["O", 0.6899, 0.6712, 0.8995], ["O", 0.2463, 0.4461, 0.9035], ["O", 0.1581, 0.9534, 0.7192], ["N", 0.5375, 0.7176, 0.726], ["Hf", 0.3808, 0.1779, 0.882], ["O", 0.0073, 0.5253, 0.6681], ["O", 0.9734, 0.3952, 0.9017], ["Al", 0.6473, 0.812, 0.8802], ["Hf", 0.8354, 0.5069, 0.6898], ["Hf", 0.0161, 0.499, 0.7526], ["O", 0.5209, 0.5142, 0.6705], ["O", 0.8142, 0.6486, 0.6687], ["O", 0.021, 0.9266, 0.7785], ["Hf", 0.6502, 0.5136, 0.9328], ["N", 0.3138, 0.671, 0.9576], ["O", 0.9804, 0.4778, 0.9591], ["Hf", 0.3036, 0.3312, 0.9341], ["Hf", 0.9948, 0.7933, 0.7432], ["Hf", 0.1897, 0.6714, 0.6941], ["N", 0.5787, 0.0654, 0.7312], ["O", 0.2978, 0.166, 0.9582], ["O", 0.0072, 0.9877, 0.9587], ["Hf", 0.8455, 0.8435, 0.8083], ["O", 0.0145, 0.2013, 0.8793], ["Al", 0.1319, 0.0555, 0.6917], ["N", 0.4717, 0.4997, 0.7838], ["O", 0.2406, 0.3973, 0.8359], ["O", 0.9486, 0.2865, 0.8357], ["O", 0.8061, 0.6414, 0.9575], ["O", 0.2045, 0.1509, 0.9042], ["N", 0.3155, 0.1558, 0.6746], ["O", 0.209, 0.865, 0.9575], ["O", 0.4986, 0.9976, 0.6715], ["Hf", 0.4817, 0.345, 0.6944], ["O", 0.6669, 0.9659, 0.8546], ["O", 0.5255, 0.9848, 0.9581], ["O", 0.8551, 0.8064, 0.7181], ["Hf", 0.7031, 0.9847, 0.9367], ["O", 0.8441, 0.141, 0.6694], ["O", 0.6851, 0.857, 0.7982], ["O", 0.8886, 0.1781, 0.7812], ["O", 0.5197, 0.6938, 0.8492], ["Hf", 0.1745, 0.0005, 0.8088], ["Hf", 0.8094, 0.3322, 0.9331], ["O", 0.3611, 0.3994, 0.7226], ["Hf", 0.7933, 0.2671, 0.8077], ["Hf", 0.459, 0.5012, 0.8311], ["Hf", 0.4935, 0.1037, 0.7674], ["Hf", 0.5545, 0.8917, 0.7041], ["O", 0.8172, 0.6914, 0.7746], ["O", 0.8096, 0.973, 0.8989], ["O", 0.3494, 0.6887, 0.6705], ["O", 0.3103, 0.9737, 0.7838], ["Hf", 0.1848, 0.6828, 0.8082], ["Hf", 0.0859, 0.253, 0.8034], ["O", 0.1997, 0.6923, 0.9058], ["O", 0.6732, 0.5744, 0.8267], ["O", 0.8969, 0.6169, 0.8683], ["O", 0.6906, 0.8411, 0.9622], ["Hf", 0.1536, 0.52, 0.935], ["O", 0.0745, 0.6901, 0.7739], ["O", 0.6623, 0.4956, 0.719], ["O", 0.4133, 0.1873, 0.7317], ["O", 0.3437, 0.8347, 0.7188], ["O", 0.4936, 0.345, 0.8517], ["O", 0.3774, 0.7221, 0.7901], ["O", 0.0941, 0.4774, 0.7933], ["O", 0.6862, 0.8443, 0.672], ["Hf", 0.3729, 0.8388, 0.9313], ["O", 0.2021, 0.8447, 0.6711], ["O", 0.7959, 0.3447, 0.764], ["O", 0.9885, 0.9756, 0.6669], ["O", 0.4776, 0.4764, 0.9583], ["O", 0.1676, 0.3608, 0.9596], ["Hf", 0.6717, 0.6803, 0.7006], ["O", 0.1717, 0.3063, 0.7616], ["Hf", 0.6845, 0.4996, 0.7855], ["Hf", 0.1469, 0.3437, 0.7126], ["Hf", 0.5327, 0.8687, 0.8205], ["O", 0.7055, 0.1524, 0.9088], ["O", 0.7253, 0.4195, 0.9037], ["Hf", 0.3582, 0.0093, 0.7002], ["O", 0.2212, 0.0571, 0.8541], ["O", 0.5367, 0.84, 0.9083], ["O", 0.8017, 0.4525, 0.8141], ["O", 0.2582, 0.2075, 0.8006], ["O", 0.6682, 0.3523, 0.9589], ["O", 0.8222, 0.175, 0.9593], ["O", 0.5327, 0.2906, 0.7823], ["Al", 0.8598, 0.7355, 0.8841], ["Hf", 0.7229, 0.4443, 0.8568], ["N", 0.9848, 0.6193, 0.7207], ["Hf", 0.8065, 0.1486, 0.8731], ["Hf", 0.149, 0.9832, 0.9357], ["O", 0.7649, 0.9931, 0.7195], ["O", 0.179, 0.3627, 0.6703], ["N", 0.2042, 0.5476, 0.7304]]}, "structure_after_r2scan": {"lattice_angstrom": [[9.567, 5.524, 0.0], [-9.567, 5.524, 0.0], [0.0, 0.0, 44.591]], "sites_fractional": [["Ga", 0.0034, 0.5006, 0.6267], ["Ga", 0.1732, 0.8347, 0.6297], ["Ga", 0.0001, 0.9971, 0.6259], ["Ga", 0.1684, 0.3364, 0.6298], ["Ga", 0.3381, 0.6677, 0.6291], ["Ga", 0.3292, 0.164, 0.6312], ["Ga", 0.5023, 0.5033, 0.6286], ["Ga", 0.6705, 0.8359, 0.6292], ["Ga", 0.5017, 0.9998, 0.6296], ["Ga", 0.6628, 0.329, 0.6294], ["Ga", 0.8344, 0.6668, 0.6273], ["Ga", 0.8371, 0.1652, 0.63], ["N", 0.1711, 0.6684, 0.6143], ["N", 0.3366, 0.0028, 0.615], ["N", 0.1673, 0.1683, 0.6149], ["N", 0.3362, 0.5012, 0.6146], ["N", 0.5044, 0.8354, 0.615], ["N", 0.4974, 0.3318, 0.6157], ["N", 0.6685, 0.6691, 0.6145], ["N", 0.834, 0.998, 0.6135], ["N", 0.669, 0.1666, 0.6157], ["N", 0.831, 0.4963, 0.6147], ["N", 0.0045, 0.8303, 0.6144], ["N", 0.0013, 0.3331, 0.6146], ["Ga", 0.1678, 0.6676, 0.5709], ["Ga", 0.3339, 0.0008, 0.5714], ["Ga", 0.1677, 0.1679, 0.5712], ["Ga", 0.3334, 0.5002, 0.5711], ["Ga", 0.5007, 0.8338, 0.5713], ["Ga", 0.4992, 0.3327, 0.5716], ["Ga", 0.6665, 0.6674, 0.5708], ["Ga", 0.8328, 0.9997, 0.5705], ["Ga", 0.6671, 0.1666, 0.5716], ["Ga", 0.8326, 0.4989, 0.5709], ["Ga", 0.0012, 0.8327, 0.5707], ["Ga", 0.0002, 0.3326, 0.5711], ["N", 0.0, 0.5, 0.5566], ["N", 0.1667, 0.8333, 0.5566], ["N", 0.0, 0.0, 0.5566], ["N", 0.1667, 0.3333, 0.5566], ["N", 0.3333, 0.6667, 0.5566], ["N", 0.3333, 0.1667, 0.5566], ["N", 0.5, 0.5, 0.5566], ["N", 0.6667, 0.8333, 0.5566], ["N", 0.5, 0.0, 0.5566], ["N", 0.6667, 0.3333, 0.5566], ["N", 0.8333, 0.6667, 0.5566], ["N", 0.8333, 0.1667, 0.5566], ["Ga", 0.0, 0.5, 0.5127], ["Ga", 0.1667, 0.8333, 0.5127], ["Ga", 0.0, 0.0, 0.5127], ["Ga", 0.1667, 0.3333, 0.5127], ["Ga", 0.3333, 0.6667, 0.5127], ["Ga", 0.3333, 0.1667, 0.5127], ["Ga", 0.5, 0.5, 0.5127], ["Ga", 0.6667, 0.8333, 0.5127], ["Ga", 0.5, 0.0, 0.5127], ["Ga", 0.6667, 0.3333, 0.5127], ["Ga", 0.8333, 0.6667, 0.5127], ["Ga", 0.8333, 0.1667, 0.5127], ["N", 0.1667, 0.6667, 0.4984], ["N", 0.3333, 1.0, 0.4984], ["N", 0.1667, 0.1667, 0.4984], ["N", 0.3333, 0.5, 0.4984], ["N", 0.5, 0.8333, 0.4984], ["N", 0.5, 0.3333, 0.4984], ["N", 0.6667, 0.6667, 0.4984], ["N", 0.8333, 1.0, 0.4984], ["N", 0.6667, 0.1667, 0.4984], ["N", 0.8333, 0.5, 0.4984], ["N", 0.0, 0.8333, 0.4984], ["N", 1.0, 0.3333, 0.4984], ["Ga", 0.1667, 0.6667, 0.4545], ["Ga", 0.3333, 1.0, 0.4545], ["Ga", 0.1667, 0.1667, 0.4545], ["Ga", 0.3333, 0.5, 0.4545], ["Ga", 0.5, 0.8333, 0.4545], ["Ga", 0.5, 0.3333, 0.4545], ["Ga", 0.6667, 0.6667, 0.4545], ["Ga", 0.8333, 1.0, 0.4545], ["Ga", 0.6667, 0.1667, 0.4545], ["Ga", 0.8333, 0.5, 0.4545], ["Ga", 0.0, 0.8333, 0.4545], ["Ga", 1.0, 0.3333, 0.4545], ["N", 0.0, 0.5, 0.4401], ["N", 0.1667, 0.8333, 0.4401], ["N", 0.0, 0.0, 0.4401], ["N", 0.1667, 0.3333, 0.4401], ["N", 0.3333, 0.6667, 0.4401], ["N", 0.3333, 0.1667, 0.4401], ["N", 0.5, 0.5, 0.4401], ["N", 0.6667, 0.8333, 0.4401], ["N", 0.5, 0.0, 0.4401], ["N", 0.6667, 0.3333, 0.4401], ["N", 0.8333, 0.6667, 0.4401], ["N", 0.8333, 0.1667, 0.4401], ["Ga", 0.0, 0.5, 0.3962], ["Ga", 0.1667, 0.8333, 0.3962], ["Ga", 0.0, 0.0, 0.3962], ["Ga", 0.1667, 0.3333, 0.3962], ["Ga", 0.3333, 0.6667, 0.3962], ["Ga", 0.3333, 0.1667, 0.3962], ["Ga", 0.5, 0.5, 0.3962], ["Ga", 0.6667, 0.8333, 0.3962], ["Ga", 0.5, 0.0, 0.3962], ["Ga", 0.6667, 0.3333, 0.3962], ["Ga", 0.8333, 0.6667, 0.3962], ["Ga", 0.8333, 0.1667, 0.3962], ["N", 0.1667, 0.6667, 0.3819], ["N", 0.3333, 1.0, 0.3819], ["N", 0.1667, 0.1667, 0.3819], ["N", 0.3333, 0.5, 0.3819], ["N", 0.5, 0.8333, 0.3819], ["N", 0.5, 0.3333, 0.3819], ["N", 0.6667, 0.6667, 0.3819], ["N", 0.8333, 1.0, 0.3819], ["N", 0.6667, 0.1667, 0.3819], ["N", 0.8333, 0.5, 0.3819], ["N", 0.0, 0.8333, 0.3819], ["N", 1.0, 0.3333, 0.3819], ["H", 0.3333, 1.0, 0.359], ["H", 0.1667, 0.1667, 0.359], ["H", 0.3333, 0.5, 0.359], ["H", 0.5, 0.8333, 0.359], ["H", 0.6667, 0.6667, 0.359], ["H", 0.6667, 0.1667, 0.359], ["H", 0.8333, 0.5, 0.359], ["H", 0.0, 0.8333, 0.359], ["H", 1.0, 0.3333, 0.359], ["Ga", 0.9955, 0.4997, 0.0014], ["Ga", 0.1691, 0.8334, 0.9996], ["Ga", 0.9961, 0.998, 0.9997], ["Ga", 0.1638, 0.3354, 0.0017], ["Ga", 0.3331, 0.668, 0.9991], ["Ga", 0.3288, 0.1663, 0.0002], ["Ga", 0.496, 0.5003, 0.0006], ["Ga", 0.666, 0.831, 0.0021], ["Ga", 0.5029, 0.9993, 0.9996], ["Ga", 0.6637, 0.3349, 0.0004], ["Ga", 0.8304, 0.6654, 0.9985], ["Ga", 0.833, 0.1683, 0.0011], ["N", 0.1638, 0.6664, 0.0144], ["N", 0.3357, 0.0021, 0.0136], ["N", 0.1628, 0.1668, 0.0145], ["N", 0.332, 0.5016, 0.0148], ["N", 0.4987, 0.8327, 0.0151], ["N", 0.4958, 0.3323, 0.0141], ["N", 0.6644, 0.663, 0.0148], ["N", 0.834, 0.0021, 0.015], ["N", 0.665, 0.1683, 0.0143], ["N", 0.8305, 0.5003, 0.0148], ["N", 0.9995, 0.8312, 0.0134], ["N", 0.9979, 0.3343, 0.0152], ["Ga", 0.1666, 0.6669, 0.058], ["Ga", 0.3341, 0.0004, 0.0578], ["Ga", 0.1659, 0.1665, 0.0582], ["Ga", 0.3336, 0.5009, 0.0583], ["Ga", 0.4995, 0.8331, 0.0583], ["Ga", 0.4995, 0.3332, 0.0581], ["Ga", 0.6667, 0.6659, 0.0583], ["Ga", 0.8341, 0.0007, 0.0584], ["Ga", 0.6661, 0.1667, 0.0581], ["Ga", 0.833, 0.5005, 0.0582], ["Ga", 0.9997, 0.8325, 0.0575], ["Ga", 0.9997, 0.3334, 0.0587], ["N", 0.0, 0.5, 0.0726], ["N", 0.1667, 0.8333, 0.0726], ["N", 0.0, 0.0, 0.0726], ["N", 0.1667, 0.3333, 0.0726], ["N", 0.3333, 0.6667, 0.0726], ["N", 0.3333, 0.1667, 0.0726], ["N", 0.5, 0.5, 0.0726], ["N", 0.6667, 0.8333, 0.0726], ["N", 0.5, 0.0, 0.0726], ["N", 0.6667, 0.3333, 0.0726], ["N", 0.8333, 0.6667, 0.0726], ["N", 0.8333, 0.1667, 0.0726], ["Ga", 0.0, 0.5, 0.1165], ["Ga", 0.1667, 0.8333, 0.1165], ["Ga", 0.0, 0.0, 0.1165], ["Ga", 0.1667, 0.3333, 0.1165], ["Ga", 0.3333, 0.6667, 0.1165], ["Ga", 0.3333, 0.1667, 0.1165], ["Ga", 0.5, 0.5, 0.1165], ["Ga", 0.6667, 0.8333, 0.1165], ["Ga", 0.5, 0.0, 0.1165], ["Ga", 0.6667, 0.3333, 0.1165], ["Ga", 0.8333, 0.6667, 0.1165], ["Ga", 0.8333, 0.1667, 0.1165], ["N", 0.1667, 0.6667, 0.1308], ["N", 0.3333, 1.0, 0.1308], ["N", 0.1667, 0.1667, 0.1308], ["N", 0.3333, 0.5, 0.1308], ["N", 0.5, 0.8333, 0.1308], ["N", 0.5, 0.3333, 0.1308], ["N", 0.6667, 0.6667, 0.1308], ["N", 0.8333, 1.0, 0.1308], ["N", 0.6667, 0.1667, 0.1308], ["N", 0.8333, 0.5, 0.1308], ["N", 0.0, 0.8333, 0.1308], ["N", 1.0, 0.3333, 0.1308], ["Ga", 0.1667, 0.6667, 0.1747], ["Ga", 0.3333, 1.0, 0.1747], ["Ga", 0.1667, 0.1667, 0.1747], ["Ga", 0.3333, 0.5, 0.1747], ["Ga", 0.5, 0.8333, 0.1747], ["Ga", 0.5, 0.3333, 0.1747], ["Ga", 0.6667, 0.6667, 0.1747], ["Ga", 0.8333, 1.0, 0.1747], ["Ga", 0.6667, 0.1667, 0.1747], ["Ga", 0.8333, 0.5, 0.1747], ["Ga", 0.0, 0.8333, 0.1747], ["Ga", 1.0, 0.3333, 0.1747], ["N", 0.0, 0.5, 0.1891], ["N", 0.1667, 0.8333, 0.1891], ["N", 0.0, 0.0, 0.1891], ["N", 0.1667, 0.3333, 0.1891], ["N", 0.3333, 0.6667, 0.1891], ["N", 0.3333, 0.1667, 0.1891], ["N", 0.5, 0.5, 0.1891], ["N", 0.6667, 0.8333, 0.1891], ["N", 0.5, 0.0, 0.1891], ["N", 0.6667, 0.3333, 0.1891], ["N", 0.8333, 0.6667, 0.1891], ["N", 0.8333, 0.1667, 0.1891], ["Ga", 0.0, 0.5, 0.233], ["Ga", 0.1667, 0.8333, 0.233], ["Ga", 0.0, 0.0, 0.233], ["Ga", 0.1667, 0.3333, 0.233], ["Ga", 0.3333, 0.6667, 0.233], ["Ga", 0.3333, 0.1667, 0.233], ["Ga", 0.5, 0.5, 0.233], ["Ga", 0.6667, 0.8333, 0.233], ["Ga", 0.5, 0.0, 0.233], ["Ga", 0.6667, 0.3333, 0.233], ["Ga", 0.8333, 0.6667, 0.233], ["Ga", 0.8333, 0.1667, 0.233], ["N", 0.1667, 0.6667, 0.2473], ["N", 0.3333, 1.0, 0.2473], ["N", 0.1667, 0.1667, 0.2473], ["N", 0.3333, 0.5, 0.2473], ["N", 0.5, 0.8333, 0.2473], ["N", 0.5, 0.3333, 0.2473], ["N", 0.6667, 0.6667, 0.2473], ["N", 0.8333, 1.0, 0.2473], ["N", 0.6667, 0.1667, 0.2473], ["N", 0.8333, 0.5, 0.2473], ["N", 0.0, 0.8333, 0.2473], ["N", 1.0, 0.3333, 0.2473], ["H", 0.3333, 1.0, 0.2702], ["H", 0.1667, 0.1667, 0.2702], ["H", 0.3333, 0.5, 0.2702], ["H", 0.5, 0.8333, 0.2702], ["H", 0.6667, 0.6667, 0.2702], ["H", 0.6667, 0.1667, 0.2702], ["H", 0.8333, 0.5, 0.2702], ["H", 0.0, 0.8333, 0.2702], ["H", 1.0, 0.3333, 0.2702], ["O", 0.1012, 0.8071, 0.8281], ["O", 0.846, 0.8399, 0.8553], ["O", 0.048, 0.1305, 0.711], ["Hf", 0.3902, 0.6044, 0.7543], ["Al", 0.88, 0.0231, 0.6883], ["Hf", 0.1645, 0.7793, 0.8699], ["O", 0.128, 0.5907, 0.8503], ["O", 0.954, 0.3239, 0.7216], ["Hf", 0.3655, 0.3076, 0.7636], ["O", 0.6132, 0.079, 0.8009], ["O", 0.0336, 0.8688, 0.8966], ["O", 0.3252, 0.9765, 0.9003], ["Hf", 0.7993, 0.1597, 0.7415], ["Hf", 0.1154, 0.4154, 0.8683], ["N", 0.007, 0.0554, 0.824], ["O", 0.7176, 0.2576, 0.8523], ["O", 0.6498, 0.3344, 0.6722], ["Hf", 0.03, 0.0354, 0.8686], ["O", 0.4655, 0.3393, 0.9104], ["O", 0.342, 0.8343, 0.8409], ["O", 0.6897, 0.6679, 0.8988], ["O", 0.247, 0.4431, 0.9039], ["O", 0.1618, 0.9532, 0.7193], ["N", 0.5393, 0.7173, 0.726], ["Hf", 0.3828, 0.1737, 0.8824], ["O", 0.0062, 0.5249, 0.6679], ["O", 0.9739, 0.393, 0.902], ["Al", 0.6412, 0.813, 0.8805], ["Hf", 0.8358, 0.5055, 0.6902], ["Hf", 0.0182, 0.498, 0.7525], ["O", 0.5213, 0.5132, 0.6704], ["O", 0.8151, 0.6464, 0.6687], ["O", 0.0283, 0.9304, 0.7783], ["Hf", 0.6503, 0.5126, 0.9327], ["N", 0.3118, 0.67, 0.9578], ["O", 0.98, 0.4751, 0.9594], ["Hf", 0.3051, 0.3302, 0.9339], ["Hf", 0.9988, 0.7939, 0.7434], ["Hf", 0.1906, 0.671, 0.6939], ["N", 0.5833, 0.0649, 0.7313], ["O", 0.2952, 0.1646, 0.9586], ["O", 0.0056, 0.9852, 0.9587], ["Hf", 0.8509, 0.8488, 0.8084], ["O", 0.0136, 0.198, 0.8798], ["Al", 0.1345, 0.0544, 0.6919], ["N", 0.4773, 0.5031, 0.7847], ["O", 0.2448, 0.3992, 0.8365], ["O", 0.9528, 0.2875, 0.8364], ["O", 0.8033, 0.6397, 0.958], ["O", 0.2076, 0.1515, 0.9042], ["N", 0.3175, 0.1558, 0.6747], ["O", 0.2056, 0.8636, 0.9578], ["O", 0.4995, 0.996, 0.6713], ["Hf", 0.4843, 0.3455, 0.6944], ["O", 0.6625, 0.9662, 0.855], ["O", 0.5209, 0.9835, 0.958], ["O", 0.8584, 0.8052, 0.7181], ["Hf", 0.6988, 0.9835, 0.9368], ["O", 0.8445, 0.1393, 0.6693], ["O", 0.6873, 0.859, 0.7993], ["O", 0.8955, 0.18, 0.7818], ["O", 0.5203, 0.6944, 0.8499], ["Hf", 0.1812, 0.0027, 0.8083], ["Hf", 0.8102, 0.3318, 0.933], ["O", 0.3664, 0.4026, 0.7229], ["Hf", 0.8006, 0.2714, 0.808], ["Hf", 0.463, 0.5028, 0.8322], ["Hf", 0.5038, 0.1122, 0.7674], ["Hf", 0.5586, 0.8931, 0.7043], ["O", 0.8226, 0.6958, 0.7747], ["O", 0.8017, 0.9684, 0.8989], ["O", 0.3446, 0.6819, 0.6699], ["O", 0.3205, 0.9823, 0.7835], ["Hf", 0.1877, 0.6828, 0.808], ["Hf", 0.0916, 0.2566, 0.8034], ["O", 0.196, 0.6853, 0.9062], ["O", 0.6792, 0.5801, 0.8277], ["O", 0.9113, 0.6266, 0.8692], ["O", 0.6873, 0.8405, 0.9621], ["Hf", 0.1534, 0.5164, 0.9354], ["O", 0.0821, 0.6928, 0.7734], ["O", 0.664, 0.4958, 0.719], ["O", 0.42, 0.1904, 0.7316], ["O", 0.3466, 0.8345, 0.7183], ["O", 0.5015, 0.3504, 0.8531], ["O", 0.3797, 0.722, 0.7898], ["O", 0.0922, 0.475, 0.7937], ["O", 0.6858, 0.842, 0.672], ["Hf", 0.3681, 0.838, 0.931], ["O", 0.2028, 0.8446, 0.6711], ["O", 0.7977, 0.3393, 0.764], ["O", 0.991, 0.977, 0.667], ["O", 0.478, 0.4765, 0.9583], ["O", 0.169, 0.3587, 0.9599], ["Hf", 0.6747, 0.6808, 0.7007], ["O", 0.1795, 0.314, 0.7617], ["Hf", 0.6866, 0.5068, 0.7864], ["Hf", 0.1519, 0.3447, 0.7127], ["Hf", 0.5318, 0.8711, 0.8204], ["O", 0.7053, 0.1528, 0.9088], ["O", 0.7337, 0.426, 0.9038], ["Hf", 0.3621, 0.0098, 0.7007], ["O", 0.2276, 0.0661, 0.8533], ["O", 0.5311, 0.8385, 0.9085], ["O", 0.8052, 0.4556, 0.8141], ["O", 0.2618, 0.2101, 0.8003], ["O", 0.668, 0.3506, 0.9587], ["O", 0.8198, 0.1724, 0.9595], ["O", 0.5401, 0.2986, 0.7819], ["Al", 0.8615, 0.7393, 0.8842], ["Hf", 0.7302, 0.4492, 0.8571], ["N", 0.9856, 0.6175, 0.7209], ["Hf", 0.8064, 0.1471, 0.8733], ["Hf", 0.1487, 0.983, 0.9358], ["O", 0.7689, 0.992, 0.7197], ["O", 0.1795, 0.3604, 0.6702], ["N", 0.2052, 0.5472, 0.7301]]}, "definitions": "The barrier for holes is the channel's valence edge less the insulator's, and that for electrons is the insulator's conduction edge less the channel's. By our own rule, the glass's valence edge passes over one filled level for every 20 anions, which in oxides usually puts it 0.2 to 0.7 eV under the highest, and with nitrogen can put it further. Its conduction edge passes over up to as many empty levels that are spread over fewer than ten atoms.", "run_times": ["r²SCAN and HSE06 on the channel's crystal (4 atoms): 11 s on 16 vCPUs (Intel Xeon).", "melt, quench and vibrations of the glass with PET-MAD, 6 runs (103 atoms): 1,560 to 2,195 s each on 4 vCPUs (AMD EPYC).", "r²SCAN relaxation of the glass in the DFT code, 6 runs (103 atoms): 261 to 811 s each on 16 vCPUs (Intel Xeon).", "levels of the glass in the DFT code, once with HSE06 and twice with dielectric-dependent PBE0, 6 runs (103 atoms): 676 to 2,539 s each on 16 vCPUs (Intel Xeon).", "melt and quench of the insulator on the channel with PET-MAD, 10 runs (285 atoms): 1,154 to 3,133 s each on 16 vCPUs (AMD EPYC).", "r²SCAN relaxation of the stack in the DFT code, 10 runs (375 atoms): 382 to 754 s each on 16 vCPUs (Intel Xeon)."]}